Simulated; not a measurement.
{"formula": "La8FeCu2", "space_group": "C2/m", "property": "a calculation that gave no result", "of": {"calculation": "a Mössbauer calculation", "settings": {"element": "Fe"}}, "method": {"name": "a Mössbauer calculation, for the crystal as relaxed in r²SCAN", "program": "dft"}, "notes": ["The remaining notes are on the crystal's structure and ground state.", "r²SCAN puts the magnetic metals Cr, Fe and Co too low in energy beside many of their compounds, so one that has been made can seem unstable, most of all where that element is among its competing phases.", "r²SCAN can give a metal moments that are too large, or that the real one lacks, and can choose the wrong order."], "caution": "The crystal's structure or ground state is in some doubt; see the notes after the results.", "structure": {"cell": {"a": 19.327, "b": 4.015, "c": 8.86, "beta": 91.76}, "sites": [["La", "4i", 0.0949, 0, 0.4968], ["La", "4i", 0.1485, 0, 0.9923], ["La", "4i", 0.2659, 0, 0.6719], ["La", "4i", 0.4999, 0, 0.7984], ["Fe", "2a", 0, 0, 0], ["Cu", "4i", 0.3401, 0, 0.2788]], "relaxed_in": "r²SCAN", "starting_structure": "a calculated one from the Alexandria database"}, "ground_state": {"method": "r²SCAN", "program": "dft", "energy_above_hull_meV_per_atom": 116, "magnetic_order": "antiferromagnetic"}, "notes_on_the_results": {"notes": ["The electrons settled in another state when they were calculated again.", "The remaining notes are on the crystal's structure and ground state.", "In its magnetic order, a distortion shifts atoms by up to 0.02 Å, which is averaged out in the structure that is given."]}, "run_times": {"this_calculation": ["r²SCAN single point with electric field gradients, 3 runs (22 atoms, spin-polarised): from 13 min (144 k-points) to 19 min (280 k-points) on 32 vCPUs (Intel Xeon), summing to 46 min.", "r²SCAN single point with electric field gradients (22 atoms, 144 k-points, spin-polarised): 26 min on 16 vCPUs (Intel Xeon).", "Together these used 31 vCPU-hours."]}}